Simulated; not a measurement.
{"formula": "C4H6O7Sr", "space_group": "P2_1", "property": "surface energy and band edges", "of": {"face": "(0 1 0)", "terminations": ["H, with O at 0.54 Å beneath it as cut", "H, with HO at 0.61 Å beneath it as cut"]}, "method": {"name": "r²SCAN+rVV10 on a slab", "program": "dft"}, "notes": ["The cut isn't flat, but goes round some atoms.", "The cut breaks 4.0 Sr–O (2.49 to 2.50 Å) bonds per nm², besides 4.0 H···O (1.58 to 1.69 Å) hydrogen bonds, for the two new faces together.", "The slab's two sides differ, so its energy and stress are their means, and any pair of numbers is in the order of the terminations.", "The slab is bare and stoichiometric. A learned potential (PET-OMat) chose its cut.", "The remaining notes are on the crystal's structure and ground state.", "The gap in r²SCAN+rVV10 is typically 20 to 30% too narrow, by our tests."], "caution": "Some of these results are doubtful; see the notes after them.", "structure": {"cell": {"a": 6.537, "b": 7.041, "c": 7.748, "beta": 98.17}, "sites": [["Sr", "2a", 0.1062, -0.0011, 0.105], ["H", "2a", 0.0925, 0.1452, 0.4608], ["H", "2a", 0.2144, 0.7451, 0.5362], ["H", "2a", 0.3578, 0.1602, 0.8221], ["H", "2a", 0.3786, 0.2106, 0.4096], ["H", "2a", 0.438, 0.5292, 0.4045], ["H", "2a", 0.5049, 0.0348, 0.9515], ["C", "2a", 0.1465, 0.4929, 0.2514], ["C", "2a", 0.2066, 0.5937, 0.5674], ["C", "2a", 0.2865, 0.4753, 0.4263], ["C", "2a", 0.3512, 0.5556, 0.7373], ["O", "2a", 0.0011, 0.5399, 0.5819], ["O", "2a", 0.0781, 0.344, 0.1744], ["O", "2a", 0.1106, 0.6571, 0.1895], ["O", "2a", 0.2788, 0.4987, 0.8693], ["O", "2a", 0.3043, 0.2867, 0.49], ["O", "2a", 0.3698, 0.0371, 0.8778], ["O", "2a", 0.4583, 0.0803, 0.2676]], "relaxed_in": "r²SCAN+rVV10", "starting_structure": "a measured one from the Crystallography Open Database", "slab": {"atoms": 108, "thickness_A": 21.1, "surface_cell": {"a": 6.54, "b": 7.75, "gamma": 81.8}}}, "values": {"mean_surface_energy_J_per_m2": null, "ionisation_energy_eV": null, "electron_affinity_eV": null}, "ground_state": {"method": "r²SCAN+rVV10", "program": "dft", "energy_above_hull_meV_per_atom": 120, "magnetic_order": "none"}, "notes_on_the_results": {"notes": ["As cut, the slab has an electric field inside, from a polar cut or from charge that passes between its sides, and it wasn't relaxed. Another termination of this face needn't have one. Such a field tilts a slab's levels, and makes its energy depend on its thickness. So its figures are unreliable, and none is given as a value.", "The remaining notes are on the crystal's structure and ground state.", "Learned potentials relaxed some other structures of this formula and put them higher, and DFT didn't calculate them, so one may still be lower."], "on_the_method": {"known_error": "None applies, since it gives no value."}}, "run_times": {"this_property": ["The learned potential PET-OMat, first guess at the structure, which DFT may not use (36 atoms): 21 s on 4 vCPUs (AMD EPYC).", "The learned potential PET-OMat, screening and relaxations of candidate slabs, 5 runs: from 4.2 min (at most 128 atoms, 1 face) to 18 min (at most 128 atoms, 10 faces) on 16 vCPUs (AMD EPYC), summing to 39 min.", "r²SCAN+rVV10 single point, 14 runs: from 8 s (36 atoms, 36 k-points) to 90 s (108 atoms, 12 k-points, cell with vacuum) on 16 vCPUs (AMD EPYC), summing to 5.9 min.", "r²SCAN+rVV10 relaxation in a fixed cell, 6 runs (cell with vacuum): from 52 s (72 atoms, 6 k-points, 12 steps) to 84 s (108 atoms, 6 k-points, 17 steps) on 16 vCPUs (AMD EPYC), summing to 6.9 min.", "r²SCAN+rVV10 single point with band energies, 4 runs: from 6 s (36 atoms, 3×3×3 k-mesh, bands at 1 k-point) to 62 s (108 atoms, 12 k-points, bands at 16 k-points, cell with vacuum) on 16 vCPUs (AMD EPYC), summing to 2.9 min.", "r²SCAN+rVV10 single point with band energies (36 atoms, 24 k-points, bands at 1 k-point): 18 s on 4 vCPUs (AMD EPYC).", "HSE06 single point with band energies (36 atoms, 3×3×3 k-mesh, bands at 4 k-points): 20 s on 16 vCPUs (AMD EPYC).", "HSE06 single point, 3 runs (72 atoms, 4 k-points, cell with vacuum): 45 to 63 s each on 16 vCPUs (AMD EPYC), summing to 2.8 min.", "Together these used 15 vCPU-hours.", "These runs were for 4 cuts of its faces together."]}}